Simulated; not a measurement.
{"series": "A free film of a compound in the phase polar orthorhombic (Pca2₁) with (100) faces, 8 layers of cations thick, with its lattice free, bare", "what_changes": "the compound", "about": "These values are gathered from the members' own records, and the series may have further members that aren't given here. A pair of members is compared in the methods that have both. The methods disagree on it if two put it in opposite orders, each by more than any stated margin, and it's otherwise too close to tell if one is within that margin. Signs are counted likewise. A percentage is null where the mean size is within the margin. Agreement between methods doesn't show that they're right.", "quantities": [{"quantity": "the film's energy over the compound's usual crystal, in meV per cation", "methods_and_checks": ["Single points, in VASP unless another code is named, on r²SCAN+rVV10 structures that the learned potential PET-MAD searched, at 0 K with static nuclei. One-shot HSE06 is HSE06's energy and levels on r²SCAN+rVV10's orbitals, without self-consistency. r²SCAN+rVV10's bare surface energies, as means over Wulff shapes, against 17 measured on oxides, nearly all by calorimetry on powders: 28% off on average (our mark is 25%), and 7 are too large in size; the changes between them are 79% off (mark 50%), and 37 of 49 go the right way. This missed our marks. The measurements disagree too: monoclinic ZrO2 has 3.45 J/m² by its heat of solution (Radha et al., 2009), and 1.93 by that of adsorbing water (Drazin and Castro, 2015). r²SCAN+rVV10's shifts of the outer atoms, against 18 from diffraction on TiO2, Al2O3, MgO and ZnO: 64% off on average (our mark is 40%), and 12 are too large in size; 16 of 18 have the right sign. This missed our marks. A search with twice the effort, from another seed, found a lower form, by over 0.02 J/m², in 0 of 40 bare films that keep their phase. The largest gain was 0.00 J/m², or 0% of their mean surface energy. The records give the forms so found, but a film with no such start may have missed as much."], "members": [{"member": "HfO2", "r²SCAN+rVV10": 404.7, "r²SCAN": 365.6, "PBEsol": 349.4, "LDA": 390.2, "one-shot HSE06": 340.6, "HSE06": 340.0}, {"member": "ZrO2", "note": "It has left its phase, as it was cut. The levels' k-mesh misses the film's lowest empty level, so its electron affinity and gap aren't given.", "r²SCAN+rVV10": 323.8, "r²SCAN": 287.8, "PBEsol": 274.2, "LDA": 311.8, "one-shot HSE06": 272.9, "HSE06": 272.9}, {"member": "Hf0.5Zr0.5O2", "note": "It has left its phase, as it was cut. The levels' k-mesh misses the film's lowest empty level, so its electron affinity and gap aren't given.", "r²SCAN+rVV10": 342.7, "r²SCAN": 305.8, "PBEsol": 289.4, "LDA": 325.9, "one-shot HSE06": 288.2, "HSE06": 287.7}], "agreement": {"margin": 3.0, "all methods": {"on_each_member's_sign": {"agree": 3, "disagree": 0}, "on_each_pair's_order": {"agree": 3, "disagree": 0}}, "r²SCAN against r²SCAN+rVV10": {"on_each_member's_sign": {"agree": 3, "disagree": 0}, "on_each_pair's_order": {"agree": 3, "disagree": 0}, "mean_difference": -37.3, "mean_absolute_difference_as_percent_of_the_mean_size": 10.5, "mean_absolute_difference_in_changes_between_members_as_percent_of_their_mean_size": 3.8}, "PBEsol against r²SCAN+rVV10": {"on_each_member's_sign": {"agree": 3, "disagree": 0}, "on_each_pair's_order": {"agree": 3, "disagree": 0}, "mean_difference": -52.7, "mean_absolute_difference_as_percent_of_the_mean_size": 14.8, "mean_absolute_difference_in_changes_between_members_as_percent_of_their_mean_size": 7.0}, "LDA against r²SCAN+rVV10": {"on_each_member's_sign": {"agree": 3, "disagree": 0}, "on_each_pair's_order": {"agree": 3, "disagree": 0}, "mean_difference": -14.4, "mean_absolute_difference_as_percent_of_the_mean_size": 4.0, "mean_absolute_difference_in_changes_between_members_as_percent_of_their_mean_size": 5.9}, "one-shot HSE06 against r²SCAN+rVV10": {"on_each_member's_sign": {"agree": 3, "disagree": 0}, "on_each_pair's_order": {"agree": 3, "disagree": 0}, "mean_difference": -56.5, "mean_absolute_difference_as_percent_of_the_mean_size": 15.8, "mean_absolute_difference_in_changes_between_members_as_percent_of_their_mean_size": 16.3}, "HSE06 against r²SCAN+rVV10": {"on_each_member's_sign": {"agree": 3, "disagree": 0}, "on_each_pair's_order": {"agree": 3, "disagree": 0}, "mean_difference": -56.9, "mean_absolute_difference_as_percent_of_the_mean_size": 15.9, "mean_absolute_difference_in_changes_between_members_as_percent_of_their_mean_size": 17.1}}}, {"quantity": "the mean strain of the free lattice, in per cent", "methods_and_checks": ["Single points, in VASP unless another code is named, on r²SCAN+rVV10 structures that the learned potential PET-MAD searched, at 0 K with static nuclei. One-shot HSE06 is HSE06's energy and levels on r²SCAN+rVV10's orbitals, without self-consistency. It hasn't been checked against measurements. A search with twice the effort, from another seed, found a lower form, by over 0.02 J/m², in 0 of 40 bare films that keep their phase. The largest gain was 0.00 J/m², or 0% of their mean surface energy. The records give the forms so found, but a film with no such start may have missed as much."], "members": [{"member": "HfO2", "r²SCAN+rVV10": 0.04}, {"member": "ZrO2", "note": "It has left its phase, as it was cut. The levels' k-mesh misses the film's lowest empty level, so its electron affinity and gap aren't given.", "r²SCAN+rVV10": 0.75}, {"member": "Hf0.5Zr0.5O2", "note": "It has left its phase, as it was cut. The levels' k-mesh misses the film's lowest empty level, so its electron affinity and gap aren't given.", "r²SCAN+rVV10": 0.82}]}]}